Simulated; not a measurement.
{"formula": "BaZnSb2", "space_group": "I4/mmm", "property": "Bader charges", "method": {"name": "r²SCAN+rVV10, with Bader's analysis of the density", "program": "our DFT code", "known_error": "In our tests on over 100 crystals, our DFT code's and VASP's mean charges of an element differed by 0.01 e in the median, and by about 0.3 e at most, in perchlorates, where our DFT code's match a calculation with all the electrons."}, "notes": ["Sites are numbered by element in the order of the structure's list, and are given only where an element's atoms differ by 0.05 e or more.", "A Bader charge is not an oxidation state: in a salt it's usually smaller, and in an alloy it also counts how the atoms share the space.", "Our own script averages the atoms' charges, and gives any maximum of the density on a bond between two like atoms of a non-metal or metalloid to those atoms.", "Electrons between the atoms, as in an electride, count as an atom's unless the density has a maximum there.", "The values leave out spin–orbit coupling."], "structure": {"cell": {"a": 4.446, "c": 24.06}, "sites": [["Ba", "4e", 0, 0, 0.1164], ["Zn", "4d", 0, 0.5, 0.25], ["Sb", "4c", 0, 0.5, 0], ["Sb", "4e", 0, 0, 0.3168]], "relaxed_in": "r²SCAN+rVV10", "starting_structure": "a calculated one from the Materials Project"}, "values": {"mean_charges_e": {"Ba": 1.27, "Zn": 0.31, "Sb": -0.79}, "charges_of_unlike_sites_e": {"Sb1": -0.58, "Sb2": -1.0}, "mean_basin_volumes_Å3": {"Ba": 28.1, "Zn": 16.9, "Sb": 37.0}}, "ground_state": {"method": "r²SCAN+rVV10", "program": "our DFT code", "energy_above_hull_meV_per_atom": 7, "magnetic_order": "none"}, "notes_on_the_results": {"notes": ["The remaining notes are on the crystal's structure and ground state.", "The crystal lies 7 meV per atom above another structure of this formula, one built by analogy in space group Pnma.", "Spin–orbit coupling takes the ground state's density of states at the Fermi level from 0.13 to 0.16 per eV per atom."]}, "run_times": {"this_property": ["Our DFT code, r²SCAN+rVV10 single point with Bader charges (8 atoms, 400 k-points): 32 s on 4 vCPUs (AMD EPYC)."]}}